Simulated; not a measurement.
{"formula": "SiSeS", "space_group": "Cmmm", "property": "Bader charges", "method": {"name": "r²SCAN+rVV10, with Bader's analysis of the density", "program": "our DFT code", "known_error": "In our tests on over 100 crystals, our DFT code's and VASP's mean charges of an element differed by 0.01 e in the median, and by about 0.3 e at most, in perchlorates, where our DFT code's match a calculation with all the electrons."}, "notes": ["A Bader charge is not an oxidation state: in a salt it's usually smaller, and in an alloy it also counts how the atoms share the space.", "Our own script averages the atoms' charges, and gives any maximum of the density on a bond between two like atoms of a non-metal or metalloid to those atoms.", "The remaining notes are on the crystal's structure and ground state.", "The gap in r²SCAN+rVV10 is typically 20 to 30% too narrow, by our tests."], "values": {"mean_charges_e": {"Si": 2.46, "Se": -1.11, "S": -1.35}, "mean_basin_volumes_Å3": {"Si": 7.1, "Se": 36.6, "S": 30.5}}, "structure": {"cell": {"a": 9.968, "b": 8.499, "c": 3.508}, "sites": [["Si", "4g", 0.139, 0, 0], ["Se", "4h", 0.2869, 0, 0.5], ["S", "4i", 0, 0.1907, 0]], "relaxed_in": "r²SCAN+rVV10", "starting_structure": "a calculated one from the Alexandria database"}, "ground_state": {"method": "r²SCAN+rVV10", "program": "our DFT code", "energy_above_hull_meV_per_atom": 16, "magnetic_order": "none"}, "run_times": {"this_property": ["Our DFT code, r²SCAN+rVV10 single point with Bader charges (6 atoms, 288 k-points): 9 s on 4 vCPUs (AMD EPYC)."]}}